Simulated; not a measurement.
{"molecule": "BO(OH)", "what": "The cross section and rate for the ionisation of hydroxooxoboron by electrons, with its polarisability, in the gas", "formula": "HBO2", "ligands": {"OH": "hydroxo"}, "about": "Each species is calculated as one molecule in vacuum, in its lowest form found. Molecules are chosen to fill series, and some have never been made.", "series": ["The ions of MO(OH), in the gas", "The ions of B(O)X, in the gas"], "method": {"structure": "The lowest form found of the neutral, a singlet, from starts that the learned potential OrbMol-v2 proposed. It was relaxed in ωB97X-D3(BJ), in PySCF.", "cross_section": "The binary-encounter-Bethe (BEB) model of Kim and Rudd (Phys. Rev. A 50, 3954), a formula with no fitted constant, on the binding and kinetic energies of Hartree–Fock orbitals from PySCF 2.15.1. Those are in def2-TZVP. The level with the largest share (100%) of the orbital that ωB97X-D3(BJ)'s ion lacks is moved to ωB97M-V's vertical ionisation energy, as is any that lies above that, and the others keep Hartree–Fock's energies, which are often too deep. The rates depend strongly on those levels, so they're rougher than the peak. It's the total over all the ions that a collision gives, but leaves out excitation followed by autoionisation. Orbitals of like energies are listed together.", "on_G₀W₀'s_levels": "The same sum, on ωB97X-D3(BJ)'s orbitals in that basis, with their binding energies from PySCF's G₀W₀ (density-fitted, by analytic continuation), and with no level moved. Each estimates a band of the photoelectron spectrum, without spin–orbit coupling, though beyond about 20 eV a real band often breaks up into satellites. Levels that DFT puts deeper than 40 eV only keep DFT's energies, and are marked so. A level's make-up is Löwdin's, in the free atoms' orbitals.", "dipole_and_polarisability": "ωB97M-V without its VV10 term, in PySCF, with all electrons in x2c-TZVPPall and diffuse functions. The polarisability is the electronic part alone, from the dipole in small static fields."}, "checks_against_measurements": ["On 13 measured peak cross sections of main-group molecules (etchants, CO2 and halides of Si, Ga, Ge and Sn), BEB on Hartree–Fock's levels is off by a mean of 1.54 Å² (20.6%), and it misses the limits that were set beforehand (20% in values, 50% in their differences, and 85% of those with the right sign). Its mean signed error is -9.8%, and its largest is 3.71 Å². Its differences between related molecules are 38% off, and 10 of the 11 that are clearly not zero have the right sign. On those 13, BEB on G₀W₀'s levels is off by 22.7%, and misses the limits too. On 7 more (alcohols, oxides of nitrogen and C2H2), which are too few to judge, the two are off by 12.5% and 20.6%, or 16.1% and 19.5% with a rough value for SiMe4.", "The rates, and the cross sections away from the peak, aren't checked.", "On 240 measured photoelectron bands up to 20 eV, of 50 small closed-shell molecules with no metal (matched in order), G₀W₀ is off by a mean of 0.24 eV (1.6%) and at most 1.0 eV, which passes the limit of 3% that was set beforehand. On 58 measured first bands of closed shells, many with heavy atoms, G₀W₀ is off by a mean of 0.15 eV (1.3%) and at most 0.5 eV, which passes the limit of 3% that was set beforehand. Radicals' aren't checked.", "On 16 measured polarisabilities (of hydrides, halides, three metallocenes and OsO4), ωB97M-V is off by a mean of 0.31 Å³ (3.6%), which passes the limit of 6% that was set beforehand, as do its trends. It had no case like this one, so this counts as unchecked."], "vertical_ionisation_energy_eV": {"ωB97M-V": 12.32, "PBE0-D3(BJ)": 12.22, "r²SCAN-D4": 12.12, "B2GP-PLYP-D3(BJ)": 12.47, "CCSD(T)": 12.51}, "Hartree–Fock_orbitals_[binding_eV,kinetic_eV,electrons]": [[13.4, 56.9, 2, "moved to the ionisation energy"], [13.5, 53.9, 2], [16.6, 66.8, 2], [17.0, 55.1, 2], [18.0, 59.1, 2], [22.3, 53.5, 2], [35.7, 76.8, 2], [39.1, 73.2, 2], [208.8, 296.4, 2], [560.3, 794.4, 4]], "BEB_cross_section_Å²": {"15 eV": 0.221, "20 eV": 0.928, "30 eV": 2.34, "50 eV": 3.78, "70 eV": 4.31, "100 eV": 4.47, "200 eV": 3.87, "500 eV": 2.44, "1000 eV": 1.52}, "its_peak": {"eV": 96, "Å²": 4.47}, "BEB_rate_coefficient_for_Maxwellian_electrons_m³_per_s": {"kT = 2 eV": {"value": 3e-17, "with_the_methods'_highest_and_lowest_ionisation_energies": [2.8e-17, 3.2e-17]}, "kT = 3 eV": {"value": 3.7e-16, "with_the_methods'_highest_and_lowest_ionisation_energies": [3.5e-16, 3.8e-16]}, "kT = 5 eV": {"value": 3.3e-15, "with_the_methods'_highest_and_lowest_ionisation_energies": [3.2e-15, 3.4e-15]}, "kT = 10 eV": {"value": 2.2e-14, "with_the_methods'_highest_and_lowest_ionisation_energies": [2.2e-14, 2.3e-14]}}, "on_G₀W₀'s_levels": {"G₀W₀_levels_[binding_eV,kinetic_eV,electrons,make-up]": [[12.5, 59.7, 2, "91% O 2p"], [12.8, 56.0, 2, "83% O 2p"], [14.9, 68.0, 2, "84% O 2p"], [15.6, 53.9, 2, "81% O 2p"], [16.5, 59.4, 2, "81% O 2p"], [21.1, 54.5, 2, "72% O 2p"], [30.4, 78.3, 2, "69% O 2s"], [34.2, 73.9, 2, "70% O 2s"], [188.0, 295.8, 2, "99% B 1s", "DFT's"], [523.7, 793.8, 4, "100% O 1s", "DFT's"]], "BEB_cross_section_Å²": {"15 eV": 0.247, "20 eV": 1.15, "30 eV": 2.69, "50 eV": 4.25, "70 eV": 4.79, "100 eV": 4.93, "200 eV": 4.24, "500 eV": 2.66, "1000 eV": 1.65}, "its_peak": {"eV": 94, "Å²": 4.93}, "BEB_rate_coefficient_for_Maxwellian_electrons_m³_per_s": {"kT = 2 eV": 3.6e-17, "kT = 3 eV": 4.5e-16, "kT = 5 eV": 4e-15, "kT = 10 eV": 2.6e-14}, "agreement": "Its first level, at 12.54 eV, is 2% above ωB97M-V's vertical ionisation energy. Its peak is 10% above that on Hartree–Fock's levels, and its rate at kT = 3 eV is 22% above theirs."}, "in_ωB97M-V": {"dipole_moment_D": 3.86, "mean_polarisability_Å³": 3.1}, "atoms_in_ωB97X-D3(BJ)_Å": "B 0.000 0.000 0.000; O 0.729 -0.955 0.159; O -0.786 1.063 -0.128; H -1.285 1.138 -0.946", "run_times": ["ωB97X-D3(BJ) relaxations of a neutral species, with its vibrations, and its single points in four functionals and with spin–orbit coupling, and its ions at that structure, its Hartree–Fock orbitals and its dipole in small fields, in PySCF (4 atoms): 44 s on 4 vCPUs (AMD EPYC).", "ωB97X-D3(BJ) single points of a neutral and its cation, with the neutral's Hartree–Fock orbitals and G0W0 levels, in PySCF (4 atoms): 9 s on 4 vCPUs (AMD EPYC)."]}